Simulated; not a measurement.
{"step": "RhO2* → RhO* + O*", "face": "Rh(100)", "about": "Part of a network of reactions for the thermal atomic layer deposition of Rh on itself. The slab was cut from the crystal at rev-vdW-DF2's lattice (a = 3.811 Å), and is 7.6 Å thick, with its lowest 60% of atoms held. In rev-vdW-DF2 its surface energy is 14% above that of the lowest face that was tried, (111). In rev-vdW-DF2's tests of this slab with Cl, CO and an adatom, a finer k-mesh than the energies' moved an energy of adsorption by up to 0.01 eV (0.6%), a wider cell (where the site was the same) by 0.007 eV (0.4%), and more held layers by 0.02 eV (1.1%), where the percentages are of those energies' mean size.", "method": "Plane-wave PAW DFT in our DFT code. rev-vdW-DF2 made the structures and vibrations, from starts that learned potentials proposed, and r²SCAN+rVV10, optB88-vdW and RPBE are single points on those structures. optB88-vdW is close kin to rev-vdW-DF2, so their agreement shows little, and RPBE has no dispersion, so it binds large fragments too weakly. A star marks what is adsorbed. Each fragment is alone in its cell on a clean face, where a film that grows is crowded and rough. Energies are electronic, with no zero-point energy unless they say so. The slab is Rh80, with its lowest 48 atoms held, in a cell of 1.16 nm² by 22.5 Å, with a dipole correction. Its k-mesh is 2×2 shifted for structures and 3×3 for energies, which are extrapolated from a Gaussian smearing of 0.2 eV. Each energy had a search for lower electronic states. rev-vdW-DF2's also tested for a magnet, and the other methods have spin only where it found one. Wavenumbers are with the slab held still, so by the reduced mass the stretch of a bond to one of its atoms is too low, by up to about half where that atom is much the lighter. Reactants and products are each at their lowest found, and apart, from runs that aren't among those timed here. Atoms count as bonded within 1.22 times the sum of their covalent radii plus 0.1 Å, and hollows of different stacking aren't told apart.", "search": "The learned potential PET-MAD began 18 scans and 40 guesses with the bonds half made, and refined the lowest, which it also tried at 24 other places. Another learned potential climbed from 32 copies of the lowest tops. DFT tried 2 of the lowest paths, and a lower one may exist. Moves between sites and conformers are taken to be faster than the step. One calculator jumped between all these structures, which is the likely cause of any warning on its trajectory's energy.", "known_errors": ["Against 15 barriers of small molecules on Ru, Rh, Ir and NiAl, derived from measurements (three are those of functionals that match molecular beams, one of them RPBE), the mean absolute error was 0.41 eV (46% of the mean size) in rev-vdW-DF2, 0.50 (55%) in r²SCAN+rVV10, 0.35 (39%) in optB88-vdW and 0.16 (18%) in RPBE. On average rev-vdW-DF2 put the 7 from the gas 0.56 eV (77%) too low, the 5 splittings on the surface 0.29 eV (31%) too low and the 3 recombinations 0.28 eV (22%) too high. In rev-vdW-DF2, 29 differences between them of over 0.2 eV (0.87 on average) were 58% off, and 86% had the right sign. So rev-vdW-DF2 missed our pass mark (0.2 eV and 25%, with differences under 50% off and 85% right in sign). RPBE met it. Trends between faces are barely tested. No measured case had a halogen, a precursor or a large ligand, or was on Mo or a silicide.", "In all 26 whole reactions that were checked against tabulated enthalpies (of metal halides, carbonyls and RuO₄), all four methods put the way from the gaseous precursor to the film too far uphill, by a mean 1.6 to 1.9 eV a molecule (47% to 57% of the mean size). Their spread doesn't show this error, and how it's shared among the steps is unknown.", "A random 162 steps were searched again on PET-MAD alone, about three times as hard and from another seed. In rev-vdW-DF2 its top was over 0.1 eV lower (about 14% of a typical barrier) in 24, and that much higher in 11. Only 10 of the lower ones were converged saddles that lead to the products, and those were at most 0.5 eV lower.", "As a test of the program alone, VASP made r²SCAN+rVV10 single points on the same structures for 1099 steps of smaller fragments without spin. Its barriers differed from our DFT code's by a mean 0.004 eV (0.6% of their mean size), and by at most 0.03."], "outcome": "The top is a saddle that was converged on DFT's forces, with a negative curvature along its mode. DFT relaxations from its two sides gave the structures before and after it. Those could stop at 0.05 eV/Å, so either may be a shelf and no true minimum.", "top_above_the_reactants_eV": {"rev-vdW-DF2": 0.48, "r²SCAN+rVV10": 0.52, "optB88-vdW": 0.45, "RPBE": 0.43, "range": "0.09 eV, 19% of their mean size (0.07 eV without RPBE)"}, "reaction_energy_eV": {"rev-vdW-DF2": 0.13, "r²SCAN+rVV10": 0.13, "optB88-vdW": 0.12, "RPBE": 0.12, "range": "0.01 eV, 8% of their mean size (0.01 eV without RPBE)", "signs": "agree"}, "rates": {"about": "By transition-state theory, at kT/h over the highest in free energy of the top and the two sides, with no tunnelling, diffusion or count of equivalent paths. Where two fragments meet, a constant is per site, and is to be multiplied by both coverages. The adsorbate's atoms vibrate harmonically on a rigid slab, with imaginary modes and those under 50 cm⁻¹ raised to that, which understates the entropy of what is loosely bound.", "°C": [200, 300, 400], "forward": {"rev-vdW-DF2_zero_point_change_to_the_top_eV": -0.03, "rev-vdW-DF2_prefactor_over_the_top_at_300_°C_per_s": "1.3e+13", "log10_rate_constant_per_s": {"rev-vdW-DF2": [8.2, 9.1, 9.7], "r²SCAN+rVV10": [7.8, 8.8, 9.5], "optB88-vdW": [8.6, 9.4, 10.0], "RPBE": [8.8, 9.6, 10.2], "range": [1.0, 0.8, 0.7], "range_without_RPBE": [0.8, 0.6, 0.5]}}, "backward": {"rev-vdW-DF2_zero_point_change_to_the_top_eV": 0.0, "rev-vdW-DF2_prefactor_over_the_top_at_300_°C_per_s": "3.6e+12", "log10_rate_constant_per_s": {"rev-vdW-DF2": [8.7, 9.4, 9.9], "r²SCAN+rVV10": [8.4, 9.1, 9.6], "optB88-vdW": [9.0, 9.6, 10.0], "RPBE": [9.3, 9.9, 10.3], "range": [0.9, 0.8, 0.7], "range_without_RPBE": [0.6, 0.5, 0.4]}}}, "in_rev-vdW-DF2": {"apart": {"RhO2*": "Rh to 4 Rh; O to 2 Rh (×2)", "RhO*": "Rh to 4 Rh; O to 2 Rh", "O*": "O to 4 Rh"}, "along_the_path": {"before": {"eV_against_the_top_on_the_structures_mesh": -0.46, "parting_Rh1–O3_Å": 1.96, "bonded": "Rh to 4 Rh; O to 2 Rh (×2)"}, "top": {"eV_against_the_top_on_the_structures_mesh": 0.0, "parting_Rh1–O3_Å": 3.11, "bonded": "Rh to 4 Rh; O to 2 Rh (×2)"}, "after": {"eV_against_the_top_on_the_structures_mesh": -0.35, "parting_Rh1–O3_Å": 5.24, "bonded": "Rh to 4 Rh; O to 2 Rh; O to 4 Rh"}}, "at_the_top": {"bonds_to_the_slab_Å": {"Rh1–Rh(s)": [2.54, 2.54, 2.67, 2.67], "O2–Rh(s)": [2.0, 2.0], "O3–Rh(s)": [1.96, 1.96]}, "own_bonds_Å": {"Rh1–O2": 1.92}, "bader_charge_e": -1.2, "bader_charges_e": {"Rh1": 0.31, "O2": -0.74, "O3": -0.77}, "work_function_eV": {"clean": 5.37, "with_it": 5.25}, "d_band_centre_of_the_bonded_atoms_when_clean_eV": -1.69, "largest_move_of_a_slab_atom_Å": 0.17, "wavenumbers_cm-1": "67i 97 102 147 338 352 401 454 508", "structure_Å": "Rh1 0.00 0.00 1.76; O2 -1.90 0.00 1.51; O3 3.07 0.00 1.23; Rh(s) -1.57 1.41 0.13; Rh(s) -1.57 -1.41 0.13; Rh(s) 1.21 1.40 0.01; Rh(s) 1.21 -1.39 0.01; Rh(s) 3.87 1.37 0.08; Rh(s) 3.87 -1.37 0.08"}}, "run_times": ["a search for a fragment's poses with the learned potential PET-MAD (83 atoms): 346 s on 16 vCPUs (Intel Xeon).", "a search for a step's saddles with the learned potential PET-MAD (83 atoms): 562 s on 16 vCPUs (Intel Xeon).", "rev-vdW-DF2 search for a saddle and its ends in our DFT code, with the learned potential PET-MAD choosing the steps (83 atoms): 868 s on 16 vCPUs (AMD EPYC).", "rev-vdW-DF2 relaxation of a slab in our DFT code (80 atoms): 67 s on 16 vCPUs (Intel Xeon).", "rev-vdW-DF2 single point on a slab in our DFT code, with a search for lower electronic states, 3 runs (80 to 83 atoms): 26 to 545 s each on 16 vCPUs (AMD EPYC, Intel Xeon).", "r²SCAN+rVV10 single point on a slab in our DFT code, with a search for lower electronic states, 2 runs (80 to 83 atoms): 309 to 332 s each on 16 vCPUs (AMD EPYC, Intel Xeon).", "optB88-vdW single point on a slab in our DFT code, with a search for lower electronic states, 2 runs (80 to 83 atoms): 78 to 98 s each on 16 vCPUs (AMD EPYC, Intel Xeon).", "RPBE single point on a slab in our DFT code, with a search for lower electronic states, 2 runs (80 to 83 atoms): 40 to 41 s each on 16 vCPUs (AMD EPYC, Intel Xeon).", "searches for saddles and their ends with a learned potential, and not DFT (83 atoms): 12 s on one shared H100.", "rev-vdW-DF2 force constants of an adsorbate by finite differences in our DFT code (83 atoms): 397 s on 16 vCPUs (AMD EPYC)."]}